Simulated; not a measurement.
{"formula": "BaMg2V2O8", "space_group": "I4_1/acd", "property": "electronic permittivity and Born charges", "method": {"name": "HSE06 perturbation theory, with the ions held, on the structure from r²SCAN", "program": "dft", "known_error": "In our tests of HSE06 on 19 crystals without moments, the electronic permittivity was typically 2% from the measured one, and at worst 35% too low."}, "notes": ["The indices and the reflectance, at normal incidence, hold well below the gap and above the vibrations, and the polarisability is by Clausius and Mossotti's relation. A single permittivity is a mean over directions, and the single index and the reflectance follow from the mean electronic permittivity. The principal indices are listed lowest first, and the birefringence is their spread.", "Tensors have x along a and y in the plane of a and b, and a Born tensor is that of the atom at its site's listed position, with a row for each direction of the field. An element's sites are numbered in the structure's order.", "The structure's stability wasn't tested in HSE06.", "The remaining notes are on the crystal's structure and ground state.", "In our tests on thirteen oxides of pentavalent V, the gap in r²SCAN was from 13% narrower than the measured one to 30% wider, and more often wider."], "values": {"electronic_permittivity": 3.49, "refractive_index": 1.87, "principal_refractive_indices": [1.835, 1.884, 1.884], "birefringence": 0.048, "reflectance_below_the_gap": 0.092, "electronic_polarisability_Å3_per_formula_unit": 17.6, "electronic_permittivity_tensor": [[3.55, 0, 0], [0, 3.55, 0], [0, 0, 3.37]], "born_charges_e": [{"site": "Ba", "mean": 2.86, "tensor": [[3.01, 0.17, 0], [-0.17, 3.01, 0], [0, 0, 2.57]]}, {"site": "Mg", "mean": 2.53, "tensor": [[2.52, -0.02, 0.42], [-0.02, 2.52, -0.42], [0.07, -0.07, 2.55]]}, {"site": "V", "mean": 3.63, "tensor": [[3.75, 0, 0], [0, 3.68, -0.27], [0, 0.02, 3.45]]}, {"site": "O1", "mean": -1.88, "tensor": [[-2.02, -0.83, 0.54], [-1.02, -2.08, 0.53], [0.67, 0.58, -1.55]]}, {"site": "O2", "mean": -1.91, "tensor": [[-1.94, -0.57, -1.0], [-0.45, -1.7, -0.61], [-0.85, -0.67, -2.09]]}]}, "structure": {"origin_choice": 2, "cell": {"a": 12.41, "c": 8.459}, "sites": [["Ba", "8a", 0, 0.25, 0.375], ["Mg", "16f", 0.168, 0.418, 0.125], ["V", "16e", 0.0809, 0, 0.25], ["O", "32g", 0.0017, 0.087, 0.654], ["O", "32g", 0.1588, 0.073, 0.3825]], "relaxed_in": "r²SCAN", "starting_structure": "a measured one from the Crystallography Open Database"}, "ground_state": {"method": "r²SCAN", "program": "dft", "energy_above_hull_meV_per_atom": 0, "magnetic_order": "none"}, "run_times": {"this_property": ["HSE06 single point (52 atoms, 4 k-points): 35 s on 16 vCPUs (AMD EPYC).", "HSE06 DFPT permittivity and Born charges with their ground state (52 atoms, 4 k-points): 11 min on 16 vCPUs (AMD EPYC).", "Together these used 3.0 vCPU-hours."]}}